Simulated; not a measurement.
{"formula": "HgPdRh2O6", "space_group": "Cmmm", "property": "relaxed structure and formation energy", "method": {"name": "r²SCAN", "program": "dft", "known_error": "On oxides and halides in our tests, it missed measured formation enthalpies by 0.07 eV per atom and volumes by 1% on average. Its competing phases and elements may have used any of our builds. Put on one zero, their energies agreed within 0.13 meV per atom in nine of ten, but about one magnetic run in fifty ended in another state."}, "notes": ["A learned potential took the relaxation's first steps, and DFT finished it. No distortion of lower symmetry was looked for, except any that an order of spins or orbitals brings, so the crystal may be unstable against one.", "The values with spin–orbit coupling rest on a further run, with no atom moved and the spins started along c. All the others leave it out.", "The hull is built from a list of measured and predicted phases of these elements, in the same method. Most of those were relaxed by a learned potential and then loosely by DFT, which in a few left the potential's cell as it was.", "In our tests the cohesive energies of 22 transition metals missed by 0.4 eV per atom on average, and a compound carries its elements' errors in proportion.", "The states at the Fermi level are averaged over about 0.1 eV.", "A label such as O1 counts that element's sites, in the structure's order.", "Our list of phases has no other structure of this formula, so none was compared.", "Without a U, r²SCAN can turn an insulating oxide or halide with moments into a metal.", "The magnetic orders were compared without spin–orbit coupling, which is strong on Rh, and can change which is lowest.", "r²SCAN can give a metal moments that are too large, or that the real one lacks, and can choose the wrong order."], "structure": {"cell": {"a": 7.184, "b": 10.483, "c": 3.064}, "sites": [["Hg", "2a", 0, 0, 0], ["Pd", "2b", 0.5, 0, 0], ["Rh", "4f", 0.25, 0.25, 0.5], ["O", "4j", 0, 0.1814, 0.5], ["O", "8p", 0.2033, 0.3703, 0]], "relaxed_in": "r²SCAN", "before_relaxation": {"source": "a calculated one from the Open Quantum Materials Database", "space_group": "Cmmm", "cell": {"a": 7.241, "b": 10.516, "c": 3.094}, "sites": [["Hg", "2a", 0, 0, 0], ["Pd", "2b", 0.5, 0, 0], ["Rh", "4f", 0.25, 0.25, 0.5], ["O", "4j", 0, 0.1819, 0.5], ["O", "8p", 0.2052, 0.3715, 0]]}}, "values": {"formation_energy_eV_per_atom": -0.758, "energy_above_hull_meV_per_atom": 13, "cohesive_energy_eV_per_atom": 4.01, "band_gap_eV": 0.0, "states_at_fermi_level_per_eV_per_atom": 0.46, "unenhanced_sommerfeld_coefficient_mJ_per_K2_per_mol_of_atoms": 1.07, "density_g_per_cm3": 8.76, "volume_Å3_per_atom": 11.54, "magnetic_order": "ferromagnetic", "kind_of_order_is_decided_in_this_method": true, "net_moment_μB_per_formula_unit": 1.26, "formation_energy_with_spin_orbit_eV_per_atom": -0.758, "band_gap_with_spin_orbit_eV": 0.0, "dimensions_of_bonding": 3, "is_polar": false, "nearest_neighbours_Å": {"Rh–O": 1.93, "Pd–O": 2.0, "Hg–O": 2.44}, "neighbours": {"Hg": "8 O (4 at 2.44 and 4 at 2.53 Å) and 2 Hg at 3.06 Å", "Pd": "4 O at 2.00 Å and 2 Pd at 3.06 Å [PdO₄ square, angles 86 to 94°]", "Rh": "6 O (2 at 1.93 and 4 at 2.01 Å) [RhO₆ octahedron, angles 81 to 99°]", "O1": "2 Rh at 1.93 Å (136° apart) and 2 Hg at 2.44 Å", "O2": "1 Pd at 2.00 Å, 2 Rh at 2.01 Å and 1 Hg at 2.53 Å"}, "shortest_distances_of_other_pairs_Å": {"Rh–Rh": 3.06, "Hg–Rh": 3.53, "Pd–Rh": 3.53, "Hg–Pd": 3.59}, "lowest_mixture_of_other_formulas": [{"formula": "RhO2", "space_group": "P4_2/mnm", "share_of_atoms": 0.6, "formation_energy_eV_per_atom": -0.956, "structure_is_from": "the Materials Project"}, {"formula": "HgO", "space_group": "Pnma", "share_of_atoms": 0.2, "formation_energy_eV_per_atom": -0.403, "structure_is_from": "the Materials Project"}, {"formula": "PdO", "space_group": "P4_2/mmc", "share_of_atoms": 0.2, "formation_energy_eV_per_atom": -0.586, "structure_is_from": "the Materials Project"}], "energy_above_that_mixture_meV_per_atom": 13}, "notes_on_the_results": {"notes": ["Through its 8 O, Hg shares edges with 2 Hg, 2 Pd and 8 Rh. Through its 4 O, Pd shares edges with 2 Hg, and corners with 8 Rh. Through its 6 O, Rh shares edges with 4 Hg and 2 Rh, and corners with 4 Pd and 2 Rh (Rh–O–Rh 136°).", "The formation energy is relative to solid Hg, fcc Pd (ferromagnetic in r²SCAN, unlike the real metal; the moments lower that metal by about 10 meV per Pd atom), fcc Rh and O₂ molecules.", "Its states at the Fermi level have no value with spin–orbit coupling, since the ground state and the further runs with it and without it don't all have the same net moment, which may or may not be the coupling's doing."]}, "run_times": {"relaxation_and_ground_state": ["The learned potential PET-MAD, first guess at the structure, which DFT may not use (10 atoms): 14 s on 4 vCPUs (Intel Xeon).", "r²SCAN single point, 12 runs: from 7 s (10 atoms, 150 k-points, light settings) to 42 s (20 atoms, 90 k-points, spin-polarised, light settings) on 4 vCPUs (Intel Xeon), summing to 4.0 min.", "r²SCAN single point, 3 runs (spin-polarised, light settings): from 12 s (20 atoms, 75 k-points) to 36 s (40 atoms, 48 k-points) on 16 vCPUs (Intel Xeon), summing to 68 s.", "r²SCAN relaxation, 5 runs (spin-polarised): from 17 s (10 atoms, 360 k-points, 6 steps) to 1.9 min (20 atoms, 384 k-points, 4 steps) on 16 vCPUs (Intel Xeon), summing to 4.1 min.", "r²SCAN single point with band energies (10 atoms, 768 k-points, bands at 322 k-points, spin-polarised): 22 s on 16 vCPUs (AMD EPYC).", "r²SCAN single point with density of states (10 atoms, 150 k-points, 1,200-point k-mesh for the density of states, spin-polarised): 13 s on 16 vCPUs (AMD EPYC).", "r²SCAN+SOC single point with density of states (10 atoms, 150 k-points, 1,200-point k-mesh for the density of states): 69 s on 16 vCPUs (Intel Xeon).", "Together these used 2.1 vCPU-hours."]}}